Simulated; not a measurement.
{"formula": "Ca3Al2As4", "space_group": "C2/c", "property": "point defect", "of": {"defect": "Al on Ca's site", "site": ["Ca", "4e", 0, 0.0988, 0.25]}, "method": {"name": "DD-RSH-CAM supercell at one k-point, with the atoms held where r²SCAN left them after a search in PBEsol, and corrected for its size", "program": "VASP 6.6.1, with our DFT code for the band gap and the permittivities, and pydefect 0.10.1 for the correction", "known_error": "This sort of defect wasn't checked systematically, but donors' levels deeper than 0.1 eV were 0.4 eV from measured ones on average, and anion vacancies' 0.2 eV."}, "notes": ["The remaining notes are on the crystal's structure and ground state.", "The gap in r²SCAN is typically 20 to 30% too narrow, by our tests."], "caution": "Some of these results are doubtful; see the notes after them.", "values": {"host_band_gap_eV": 1.87, "stable_charges": [1, 0, -1], "transition_levels": [{"charges": "+1/0", "above_valence_band_eV": 0.99, "below_conduction_band_eV": 0.87}, {"charges": "0/-1", "above_valence_band_eV": 1.21, "below_conduction_band_eV": 0.65}]}, "structure": {"cell": {"a": 12.982, "b": 10.108, "c": 6.636, "beta": 90.79}, "sites": [["Ca", "4e", 0, 0.0988, 0.25], ["Ca", "8f", 0.1214, 0.372, 0.9758], ["Al", "8f", 0.2038, 0.1241, 0.5891], ["As", "8f", 0.1115, 0.3294, 0.4763], ["As", "8f", 0.1544, 0.088, 0.9381]], "relaxed_in": "r²SCAN", "starting_structure": "a calculated one from the Materials Project"}, "ground_state": {"method": "r²SCAN", "program": "our DFT code", "energy_above_hull_meV_per_atom": 0, "magnetic_order": "none"}, "notes_on_the_results": {"notes": ["Charges from +1 to −1 were calculated, in a supercell of 54 atoms whose images lie 10.1 Å apart. There, at one mean-value k-point, away from Γ, VASP relaxed ten defect structures with PBEsol, and then, with r²SCAN, the best at each charge that the defect held. A relaxation stops, often at its first step in the second functional, once it is predicted to gain under 4 meV more in the first or 8 meV in the second, and that gain is counted. One that runs out of steps may have up to 50 meV left. The size correction (after Kumagai and Oba) uses a static permittivity of 14 to 24 by axis. Of two sites it is on the one that is lowest at a charge of +1, by 0.31 eV in PBEsol. Its other charges were started only there, and on another site its levels may differ.", "VASP then ran DD-RSH-CAM on three of the defect's structures and on the perfect cell, with the atoms held. Those are the states that were stable in r²SCAN or might become so, and the hybrid hasn't tested any other charge. The valence-band top is the perfect cell's highest level, moved by r²SCAN's step from its k-point to the true top, and the gap of 1.9 eV is DD-RSH-CAM's by our DFT code. DD-RSH-CAM's share of exact exchange falls from 100% at short range to 12% at long range, which is the inverse of the crystal's electronic permittivity, and is half way between at 0.4 Å.", "As the Fermi level rises through the gap, the defect's charge goes from +1 to 0, then −1. (+1/0) lies 0.99 eV above the valence-band top and 0.87 eV below the conduction-band bottom. (0/−1) lies 1.21 eV above the valence-band top and 0.65 eV below the conduction-band bottom.", "Counting from the valence-band top, the study from r²SCAN's energies, in HSE06's gap of 1.7 eV, has (+1/0) at 0.89 eV; (0/−1) at 1.20 eV. That puts (+1/0) 0.84 eV and (0/−1) 0.53 eV below HSE06's conduction-band bottom.", "At a charge of +1, it has 6 As at 2.69 to 3.03 Å and 2 Al at 3.42 Å, where Ca had 6 As at 2.90 to 3.12 Å and 2 Al at 3.46 Å. At a charge of 0, with one unpaired electron and 41% of the atoms' spin on one Al, it has 4 As at 2.64 to 2.83 Å and 2 Al at 3.45 Å, where Ca had 6 As at 2.90 to 3.12 Å and 2 Al at 3.46 Å (of which 2 As are now 3.38 to 3.42 Å away), and lies 0.3 Å off the site. At a charge of −1, it has 5 As at 2.77 to 3.37 Å, 2 Ca at 3.29 to 3.37 Å and 2 Al at 3.45 Å, where Ca had 6 As at 2.90 to 3.12 Å and 2 Al at 3.46 Å (of which 1 As is now 3.40 Å away).", "Places off the site weren't searched at a charge of +1, and so small an ion may lie lower at one. Only the nearest neighbours are listed, so longer bonds may be left out.", "The charge 0 is stable by only 0.11 eV, which is within this method's error, so it may not be stable at all.", "Another form of this crystal is 4 meV per atom lower, so this one may be unstable to a distortion that this supercell can't hold."]}, "run_times": {"this_property": ["Our DFT code, r²SCAN DFPT permittivity and Born charges with their ground state (18 atoms, 54 k-points, further k-points of its own for the field's response): 91 s on 16 vCPUs (AMD EPYC).", "Our DFT code, RPA@r²SCAN dielectric matrix at one q-point with its ground state (18 atoms, 2 k-points, 1,816 empty bands, 150 eV screening cutoff): 81 s on 16 vCPUs (AMD EPYC).", "Our DFT code, DD-RSH-CAM single point (18 atoms, 36 k-points): 2.3 min on 32 vCPUs (AMD EPYC).", "Our DFT code, DD-RSH-CAM's screened stand-in single point with band energies (18 atoms, 36 k-points, bands at 1 k-point): 2.4 min on 32 vCPUs (AMD EPYC).", "Our DFT code, r²SCAN single point (18 atoms, 24 k-points): 9 s on 4 vCPUs (AMD EPYC).", "Our DFT code, HSE06 single point with band energies (18 atoms, 36 k-points, bands at 1 k-point): 2.3 min on 32 vCPUs (AMD EPYC).", "Our DFT code, r²SCAN single point with band energies (18 atoms, 50 k-points, bands at 4 k-points): 15 s on 4 vCPUs (AMD EPYC).", "Our DFT code, r²SCAN DFPT Γ-point phonons, permittivity and Born charges with their ground state (18 atoms, 54 k-points, further k-points of its own for the field's response): 3.0 min on 16 vCPUs (AMD EPYC).", "pydefect, finite-size charge corrections, 11 runs: 2 to 3 s each on 4 vCPUs, summing to 24 s.", "Its runs, timed or not, include those on the perfect crystal, and the semilocal search for the defect's structures."]}}